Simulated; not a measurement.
{"formula": "Rb2C2O4", "space_group": "P2_1/c", "property": "electric field gradients and quadrupole couplings", "method": {"name": "r²SCAN", "program": "dft", "known_error": "In our tests on 74 crystals, 83 quadrupole couplings of various elements lay typically 10% from the measured ones, and within 25% four times in five, though small ones can be far off."}, "notes": ["The gradients are for atoms at rest. Vzz is the tensor's principal value of largest size. A coupling is the size of eQVzz/h, for the isotope's tabulated quadrupole moment Q (Stone, IAEA, INDC(NDS)-0833, 2021). A site's number counts its element's sites in the structure's order.", "The remaining notes are on the crystal's structure and ground state.", "The gap in r²SCAN is typically 20 to 30% too narrow, by our tests."], "caution": "Some of these results are doubtful; see the notes after them.", "structure": {"cell": {"a": 6.292, "b": 10.405, "c": 8.268, "beta": 98.48}, "sites": [["Rb", "4e", 0.2137, 0.2026, 0.0214], ["Rb", "4e", 0.2675, 0.5844, 0.1642], ["C", "4e", 0.1889, 0.5561, 0.775], ["C", "4e", 0.333, 0.6089, 0.6572], ["O", "4e", 0.0395, 0.6282, 0.8061], ["O", "4e", 0.2328, 0.054, 0.3354], ["O", "4e", 0.2666, 0.6015, 0.5065], ["O", "4e", 0.493, 0.1588, 0.7766]], "relaxed_in": "r²SCAN", "starting_structure": "a calculated one from the Materials Project"}, "values": {"sites": {"Rb1": {"Vzz_1e21_V_per_m2": -3.86, "asymmetry": 0.71, "Vzz_axis": "at 32° to its shortest bond (to O)", "isotope": "87Rb", "quadrupole_coupling_size_MHz": 12.5, "highest_NQR_line_MHz": 6.73}, "Rb2": {"Vzz_1e21_V_per_m2": 2.45, "asymmetry": 0.94, "Vzz_axis": "at 90° to its shortest bond (to O)", "isotope": "87Rb", "quadrupole_coupling_size_MHz": 7.91, "highest_NQR_line_MHz": 4.5}, "C1": {"Vzz_1e21_V_per_m2": 4.05, "asymmetry": 0.35}, "C2": {"Vzz_1e21_V_per_m2": 3.95, "asymmetry": 0.3}, "O1": {"Vzz_1e21_V_per_m2": -12.5, "asymmetry": 0.47, "isotope": "17O", "quadrupole_coupling_size_MHz": 7.77, "highest_NQR_line_MHz": 2.24}, "O2": {"Vzz_1e21_V_per_m2": -12.6, "asymmetry": 0.51, "isotope": "17O", "quadrupole_coupling_size_MHz": 7.79, "highest_NQR_line_MHz": 2.23}, "O3": {"Vzz_1e21_V_per_m2": -12.9, "asymmetry": 0.42, "isotope": "17O", "quadrupole_coupling_size_MHz": 7.98, "highest_NQR_line_MHz": 2.32}, "O4": {"Vzz_1e21_V_per_m2": -12.7, "asymmetry": 0.49, "isotope": "17O", "quadrupole_coupling_size_MHz": 7.86, "highest_NQR_line_MHz": 2.26}}}, "ground_state": {"method": "r²SCAN", "program": "dft", "energy_above_hull_meV_per_atom": 31, "magnetic_order": "none"}, "notes_on_the_results": {"notes": ["Where the asymmetry is near 1, Vzz's sign and axis say little."]}, "run_times": {"this_property": ["r²SCAN single point with electric field gradients (32 atoms, 72 k-points): 12 s on 16 vCPUs (AMD EPYC)."]}}